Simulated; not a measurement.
{"formula": "NaBH4", "space_group": "P4_2/nmc", "property": "the elastic constants, and the bulk, shear and Young's moduli", "method": {"name": "small strains, starting from the crystal as relaxed in LAK", "program": "VASP 6.6.1", "run_in": "LAK", "as_run": ["VASP strained the relaxed crystal, in LAK."], "by_quantity": ["elastic constant C₁₁, elastic constant C₁₂, elastic constant C₁₃, elastic constant C₃₃, elastic constant C₄₄, elastic constant C₆₆: LAK; in the model cell's axes, which needn't be the real crystal's"], "in_general": "The cell is strained slightly along each independent direction, its atoms are relaxed, and the elastic constants are read from the stresses, in the ground state's own method and magnetic order. The moduli are Hill's means for a dense polycrystal at 0 K. They say how a perfect crystal gives at first, and nothing of when it yields or breaks. Our DFT code, VASP or ABINIT gives the forces and stresses, and our own scripts fit the constants to them. Outside our DFT code they also relax the atoms, and they correct VASP's stress for its cutoff.", "caveats": ["At room temperature it is cubic, with its BH₄ ions oriented at random. This is the ordered tetragonal form that it takes when cold."]}, "notes": ["VASP strained the relaxed crystal, in LAK."], "structure": {"origin_choice": 2, "cell": {"a": 4.282, "c": 5.781}, "sites": [["Na", "2a", 0.75, 0.25, 0.75], ["B", "2b", 0.75, 0.25, 0.25], ["H", "8g", 0.25, 0.5165, 0.6288]], "relaxed_in": "LAK", "starting_structure": "a calculated one from the Materials Project"}, "values": {"bulk_modulus_in_GPa": 25, "shear_modulus_in_GPa": 13, "Young's_modulus_in_GPa": 33}, "notes_on_the_results": {"notes": ["Elastic constants in GPa (atoms relaxed under strains of about 1%, x along a and y in the plane of a and b): C₁₁ = 49.4, C₁₂ = 9.8, C₁₃ = 13.6, C₃₃ = 51.8, C₄₄ = 10.0, C₆₆ = 9.0.", "A polycrystal, by Hill's mean: bulk modulus 24.9 GPa, shear modulus 12.7 GPa, Young's modulus 32.5 GPa, Poisson's ratio 0.28."]}, "run_times": {"this_calculation": ["The learned potential PET-OMat, finite-difference Hessian to precondition DFT's relaxation, 5 runs (12 atoms): 9 to 11 s each on 4 vCPUs (AMD EPYC), summing to 51 s.", "VASP, LAK relaxation in a fixed cell for the elastic constants, 4 runs (12 atoms, 245 k-points): from 95 s (3 steps) to 4.2 min (6 steps) on 16 vCPUs, summing to 10 min.", "VASP, LAK relaxation in a fixed cell for the elastic constants (12 atoms, 245 k-points, 1 step): 64 s on 4 vCPUs (Intel Xeon).", "Together these used 2.8 vCPU-hours."]}}